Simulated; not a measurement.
{"formula": "Tl2RuBr6", "space_group": "C2/m", "property": "refractive index and optical absorption", "method": {"name": "r²SCAN+rVV10 by independent particles, moved to HSE06's gap, without excitons, local fields, phonons or spin–orbit coupling", "program": "dft", "known_error": "We have no test on magnets, and in our tests on 54 other crystals with direct gaps over 1.2 eV, it missed the refractive index measured below the gap by 3% on average."}, "notes": ["Spin–orbit coupling, which is left out, may change the gap and this spectrum.", "The onsets share the error of HSE06's gap. In our one test on a magnet of a 4d or 5d metal HSE06's gap was about 2 eV wider than the measured one, and in 44 magnetic insulators of 3d metals it missed by 0.7 eV on average.", "The remaining notes are on the crystal's structure and ground state.", "Without a U, the gap in r²SCAN+rVV10 of a compound with moments on an open d shell can be several times too narrow.", "The magnetic orders were compared without spin–orbit coupling, which is strong on Ru, and can change which is lowest.", "r²SCAN+rVV10 can choose the wrong magnetic order, or give one to a crystal that really has none."], "caution": "Some of these results are doubtful; see the notes after them.", "values": {"refractive_index_at_long_wavelengths": 2.49, "electronic_permittivity": 6.2, "refractive_index_at_589_nm": 3.09, "refractive_index_at_589_nm_by_polarisation": {"at 22° from c": 2.89, "along b": 3.08, "at 22° from a": 3.27}, "birefringence_at_long_wavelengths": 0.106, "birefringence_at_589_nm": 0.38, "abbe_number": null, "onset_of_direct_absorption_at_1_per_μm_eV": 1.49, "onset_above_band_gap_eV": 0.2, "onset_of_direct_absorption_at_10_per_μm_eV": 2.2, "direct_absorption_at_589_nm_per_μm": 4.2, "efficiency_of_an_ideal_solar_cell_0.5_μm_thick_by_direct_absorption_percent": 22.9}, "structure": {"cell": {"a": 9.823, "b": 10.733, "c": 6.987, "beta": 134.65}, "sites": [["Tl", "4g", 0, 0.2535, 0], ["Ru", "2c", 0, 0, 0.5], ["Br", "4h", 0, 0.2334, 0.5], ["Br", "4i", 0.2046, 0, 0.9916], ["Br", "4i", 0.2891, 0, 0.5813]], "relaxed_in": "r²SCAN+rVV10", "starting_structure": "a calculated one, made by putting other elements into a structure from the Materials Project or the Crystallography Open Database and relaxing it with the learned potential PET-OMat"}, "ground_state": {"method": "r²SCAN+rVV10", "program": "dft", "energy_above_hull_meV_per_atom": 0, "magnetic_order": "antiferromagnetic"}, "notes_on_the_results": {"notes": ["Every transition is moved up by 1.06 eV, which makes the least direct gap 1.48 eV, as in HSE06. The band gap in HSE06 is 1.29 eV, and without phonons nothing is absorbed between the two.", "The transition across r²SCAN+rVV10's least direct gap is forbidden or nearly so: its Kane energy 2|p|²/m is under 0.01 eV. The first transition at that point whose mean Kane energy is 1 eV or more lies 2.19 eV higher.", "The polarisations' onsets lie close together: their spread, from where one reaches 1 per μm to where all do, is 0.03 eV.", "Up to 8 eV, the mean ε₂, smoothed by 0.1 eV, has peaks of 1.2 at 1.6 eV, 6.3 at 2.4 eV, 4.5 at 4.4 eV and 8.0 at 6.4 eV.", "Light of 589 nm lies above the direct gap, so the index there is the real part of a complex one, which we haven't tested and which can change fast with the wavelength. The mean index doesn't rise from 656 nm to 486, where it is 2.92 and 2.32, so it has no Abbe number.", "Sunlight (AM1.5G) offers 36.0 mA/cm² above the band gap of 1.29 eV, of which a film 500 nm thick on a mirror, with no reflection at its front, absorbs 25.2 by direct transitions. With only the radiative loss of a perfect absorber with that gap, a film's efficiency would be 22.9%. That is as uncertain as the absorption near the edge.", "The shift exceeds the gap that it corrects, so the strength of the absorption near the edge is uncertain. Where that absorption is strong, the index is uncertain too, even at long wavelengths. In a magnet one shift for all transitions is crude, and those within an ion's own shell, which colour many such crystals, are missing. With Tl, spin–orbit coupling could lower the edge by anything from almost nothing to about 1.2 eV, and no value from this spectrum is corrected for that. If p, d or f levels of Tl form a band edge, spin–orbit coupling mixes them, which can brighten a weak or forbidden transition, though not one that parity forbids."]}, "run_times": {"this_property": ["HSE06 single point with band energies (18 atoms, 18 k-points, bands at 4 k-points, spin-polarised): 60 s on 16 vCPUs (Intel Xeon).", "r²SCAN+rVV10 single point with independent-particle optics (18 atoms, 192 k-points, 48-point k-mesh for the optics, 187 bands, k·p interpolation between the k-points, spin-polarised): 2.3 min on 16 vCPUs (Intel Xeon).", "r²SCAN+rVV10 single point with independent-particle optics (18 atoms, 192 k-points, 1 k-point for the optics, 34 empty bands, spin-polarised): 2.5 min on 16 vCPUs (Intel Xeon).", "Together these used 92 vCPU-minutes."]}}